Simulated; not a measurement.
{"formula": "La6NiSb2", "space_group": "P-62m", "property": "plasma frequency and Fermi velocity", "method": {"name": "r²SCAN+rVV10", "program": "The DFT code and BoltzTraP2 26.3.1", "known_error": "In our tests on 28 metals, its plasma frequencies missed the measured ones by 13% in the median and were mostly too high, most of all in the magnets Fe and FeSn, at 1.7 and 2.6 times the measured."}, "notes": ["BoltzTraP2 interpolated the bands from 335 irreducible k-points. The sums over the Fermi surface are at 300 K, without spin–orbit coupling. The plasma frequency is Drude's, unscreened. All electrons are taken to have one mean free path λ, which isn't calculated. Correlations that make electrons heavier are left out.", "These are the figures of the magnetic order that is given, and can change much with that order.", "The remaining notes are on the crystal's structure and ground state.", "r²SCAN+rVV10 can give a metal moments that are too large, or that the real one lacks, and can choose the wrong order."], "caution": "The crystal's structure or ground state is in some doubt; see the notes after the results.", "values": {"plasma_frequency_eV": 1.66, "rms_fermi_velocity_1e5_m_per_s": 2.04, "resistivity_times_mean_free_path_1e-16_ohm_m2": 39.2, "lowest_plasma_frequency_eV": 1.51, "highest_plasma_frequency_eV": 1.94, "resistivity_times_mean_free_path_along_best_axis_1e-16_ohm_m2": 30.5, "resistivity_times_mean_free_path_along_worst_axis_1e-16_ohm_m2": 45.7, "spin_polarisation_of_current_percent": -1}, "structure": {"cell": {"a": 8.695, "c": 4.217}, "sites": [["La", "3f", 0.4169, 0, 0], ["La", "3g", 0.7658, 0, 0.5], ["Ni", "1a", 0, 0, 0], ["Sb", "2d", "1/3", "2/3", 0.5]], "relaxed_in": "r²SCAN+rVV10", "starting_structure": "a calculated one from the Alexandria database"}, "ground_state": {"method": "r²SCAN+rVV10", "program": "dft", "energy_above_hull_meV_per_atom": 38, "magnetic_order": "ferrimagnetic", "kind_of_order_is_decided_in_this_method": false}, "notes_on_the_results": {"notes": ["The plasma frequency is 1.51 eV in the ab plane and 1.94 along c, with a root mean square of 1.66.", "The resistivity times λ is 45.7 × 10⁻¹⁶ Ω m² in the ab plane and 30.5 along c, with a harmonic mean of 39.2.", "The mean plasma frequency is 1.17 eV for the majority spin and 1.18 eV for the minority spin, which add in squares. In these sums the two spins have 0.34 and 0.44 states per eV and atom, with root-mean-square velocities of 2.17 and 1.94 × 10⁵ m/s. With one relaxation time, the current's spin polarisation is 1%, in favour of the minority spin.", "The remaining notes are on the crystal's structure and ground state.", "The magnetic order is undecided, since the lowest states are too close to rank with confidence.", "In its magnetic order, a distortion strains the crystal by up to 0.4% and shifts atoms by up to 0.03 Å, which is averaged out in the structure that is given."]}, "run_times": {"this_property": ["r²SCAN+rVV10 single point with band energies, 5 runs (9 atoms, 360 k-points, spin-polarised): from 73 s (bands at 56 k-points) to 2.5 min (bands at 320 k-points) on 16 vCPUs (AMD EPYC), summing to 9.6 min.", "BoltzTraP2, band interpolation and Boltzmann transport, 3 runs (9 atoms): from 5 s (14 bands, 56 irreducible k-points) to 6 s (15 bands, 335 irreducible k-points) on 4 vCPUs (AMD EPYC), summing to 16 s.", "Together these used 2.6 vCPU-hours."]}}